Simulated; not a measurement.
{"formula": "V5P3N", "space_group": "P6_3/mcm", "property": "Bader charges", "method": {"name": "r²SCAN, with Bader's analysis of the density", "program": "our DFT code", "known_error": "In our tests on over 100 crystals, our DFT code's and VASP's mean charges of an element differed by 0.01 e in the median, and by about 0.3 e at most, in perchlorates, where our DFT code's match a calculation with all the electrons."}, "notes": ["Sites are numbered by element in the order of the structure's list, and are given only where an element's atoms differ by 0.05 e or more.", "A Bader charge is not an oxidation state: in a salt it's usually smaller, and in an alloy it also counts how the atoms share the space.", "Our own script averages the atoms' charges, and gives any maximum of the density on a bond between two like atoms of a non-metal or metalloid to those atoms.", "Electrons between the atoms, as in an electride, count as an atom's unless the density has a maximum there."], "caution": "The crystal's structure or ground state is in some doubt; see the notes after the results.", "values": {"mean_charges_e": {"V": 1.17, "P": -1.43, "N": -1.56}, "charges_of_unlike_sites_e": {"V1": 0.97, "V2": 1.3}, "mean_basin_volumes_Å3": {"V": 8.9, "P": 16.4, "N": 8.9}}, "structure": {"cell": {"a": 6.836, "c": 5.068}, "sites": [["V", "4d", "1/3", "2/3", 0], ["V", "6g", 0.2306, 0, 0.25], ["P", "6g", 0.5951, 0, 0.25], ["N", "2b", 0, 0, 0]], "relaxed_in": "r²SCAN", "starting_structure": "a calculated one from the Materials Project"}, "ground_state": {"method": "r²SCAN", "program": "our DFT code", "energy_above_hull_meV_per_atom": 95, "magnetic_order": "antiferromagnetic"}, "notes_on_the_results": {"notes": ["The remaining notes are on the crystal's structure and ground state.", "DFT often gives a metal weak moments that the real one lacks, so this one's may not be real."]}, "run_times": {"this_property": ["Our DFT code, r²SCAN single point with Bader charges (18 atoms, 640 k-points, spin-polarised): 97 s on 16 vCPUs (AMD EPYC)."]}}